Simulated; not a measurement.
{"formula": "Si2CN4", "space_group": "Aea2", "property": "a dopant's or impurity's charge states, levels and formation energy", "of": {"defect": "Sn on Si's site"}, "series": ["Guests on Si's site in Si2CN4 (Aea2)", "Sn on Si's site in different crystals"], "results": {"r²SCAN": {"method": {"name": "r²SCAN supercell at one k-point, searched from several starting structures in PBEsol, corrected for its size, and set against HSE06's band edges, with the energies of the states that are stable or nearly so from a larger supercell of 168 atoms", "program": "VASP 6.6.1 for the supercells and the alignment of the band edges, and our DFT code for the host's permittivities, gap in HSE06 and competing phases, with our own scripts for the search, the relaxations and the size correction", "known_error": "As it's run here, against 16 measured levels of s and p elements on a site (12 in Si or Ge), this method was 0.09 eV off on average, or 7% of the gap (34% at worst), where guessing mid-gap is 31% off. That passed our mark. It gave no value for 2 more. The tests of the method as it's run here weren't blind: the calculation, and our rules for which values count, were refined after results on those cases had been seen, though nothing was fitted to them. Formation energies were checked only for 8 interstitial 3d metals in Si, and were 0.43 eV (16%) from measured ones on average, and mostly too low.", "formation_energies": "They are VASP's, all lowered by 0.04 eV, which is our DFT code's difference from it on single points at a charge of 0, each with its own elements. That is because VASP's PAW files here are lighter."}, "values": {"host_band_gap_in_HSE06_eV": 5.77, "stable_charges": [0, -2], "further_charges_may_be_stable": true, "transition_levels": [{"charges": "0/-2", "above_valence_band_eV": 3.65, "below_conduction_band_eV": 2.12}], "formation_energy_with_fermi_level_at_valence_band_top_eV": {"0": 1.11, "-1": 4.83, "-2": 8.41}, "formation_energy_with_fermi_level_in_mid_gap_eV": 1.11, "growth_for_these_energies": {"chemical_potentials_from_elements_at_0_K_eV": {"Sn": 0.0, "Si": -2.98}, "in_equilibrium_with": ["the phases into which the crystal would decompose, in its place", "elemental Sn", "solid Si₃N₄ from the Materials Project"]}, "capture_of_a_carrier": {"charge_before": -2, "captures": "hole", "zero_phonon_line_eV": 3.59, "relaxation_energy_eV": 1.27, "mean_phonon_energy_meV": 59, "huang_rhys_factor": 21.6, "classical_barrier_to_nonradiative_capture_eV": 1.05, "emission_peak_if_radiative_eV": 2.31, "emission_width_at_300_K_eV": 0.71}}, "bader_charges": {"method": "Bader's partition of r²SCAN's density in our DFT code, on VASP's structures and spins, in units of e. They are usually much smaller than formal charges.", "by_the_cell's_charge": {"0": {"guest": 2.25, "atom_that_it_replaces": 3.25, "nearest_neighbours": [{"element": "N", "count": 4, "mean_charge": -1.99, "in_the_perfect_crystal": -2.26}]}, "−2": {"guest": 1.29, "atom_that_it_replaces": 3.25, "nearest_neighbours": [{"element": "N", "count": 3, "mean_charge": -2.26, "in_the_perfect_crystal": -2.41}]}}}, "second_code": {"method": "Our DFT code repeated the stable states in r²SCAN as single points on VASP's structures and spins, with its own PAW files and its own energies of the elements. It then searched each for a lower electronic state, with the spin free and the atoms held. The structures, the band edges, any change in a larger supercell and any hydrogen-like estimate are taken from the first calculation, so those aren't checked. For a localised carrier only the closed shell at its structure was repeated, since its energy is taken from that.", "levels_above_valence_band": {"(0/−2)": {"VASP_eV": 3.65, "dft_eV": 3.65, "difference_as_percent_of_the_gap": 0.0}}, "formation_energy_from_the_elements_in_mid_gap": {"VASP_eV": 4.13, "dft_eV": 4.09, "difference_as_percent": -0.9}, "search_by_charge": {"0": "It found no state more than 0.05 eV lower.", "−2": "It found no state more than 0.05 eV lower."}}, "g0w0": {"method": "Our DFT code ran G₀W₀ from r²SCAN, without spin–orbit coupling, on the host's own cell, with a k-mesh of 3×3×3, and on the defect's closed shells, with the supercell's 84 sites and one k-point. A closed shell's quasiparticle gives the level with the atoms held, and our own code corrects that for the cell's size, taking its charge as a point. VASP's energy of the relaxation that follows is added where an electron leaves, and subtracted where one arrives. A level that takes several electrons at once is the mean of its steps. These levels weren't converged in the cell's size or checked against measurements, and a d or f level can depend strongly on the functional from which G₀W₀ starts.", "host's_gap_eV": 7.07, "levels": {"(0/−2)": {"r²SCAN's_level_as_percent_of_HSE06's_gap": 63, "G₀W₀'s_level_above_its_valence_band_eV": 4.21, "as_percent_of_its_gap": 60, "steps": [{"from_charge": 0, "to_charge": -1, "G₀W₀'s_level_with_the_atoms_held_eV": 6.22, "r²SCAN's_relaxation_energy_eV": 1.8, "change_in_a_larger_supercell_eV": 0.01}, {"from_charge": -2, "to_charge": -1, "G₀W₀'s_level_with_the_atoms_held_eV": 2.64, "r²SCAN's_relaxation_energy_eV": 1.27, "change_in_a_larger_supercell_eV": 0.08}]}}}}, "HSE06": {"method": {"name": "HSE06 supercell at one k-point, with the atoms relaxed from where r²SCAN left them after a search in PBEsol, and also from where the other hybrid did, and corrected for its size, with r²SCAN's changes of energy in a larger supercell of 168 atoms", "program": "Our DFT code, after the semilocal runs in VASP 6.6.1, with our own scripts for the search, the relaxations and the size correction", "known_error": "As it's run here, against 18 measured levels of s and p elements on a site (13 in Si or Ge), this method was 0.08 eV off on average, or 9% of the gap (36% at worst), and mostly too high, where guessing mid-gap is 32% off. That passed our mark. The tests of the method as it's run here weren't blind: the calculation, and our rules for which values count, were refined after results on those cases had been seen, though nothing was fitted to them."}, "values": {"host_band_gap_eV": 5.78, "stable_charges": [0, -2], "further_charges_may_be_stable": true, "transition_levels": [{"charges": "0/-2", "above_valence_band_eV": 3.73, "below_conduction_band_eV": 2.06}]}, "second_code": {"method": "For a random sample, VASP repeated this study in HSE06 with its own PAW files, from the same structures of r²SCAN's, which it relaxed. It shares the host's gap, the step from the supercell's k-point to the valence-band top, the permittivity and r²SCAN's changes in a larger supercell. It tried only the spins that r²SCAN had, and made no search for a lower state.", "levels_above_valence_band": {"(0/−2)": {"dft_eV": 3.73, "VASP_eV": 3.73, "difference_as_percent_of_the_gap": 0.2}}, "formation_energy_from_the_elements_in_mid_gap": {"dft_eV": 4.15, "VASP_eV": 4.2, "difference_as_percent": 1.2}}}, "DD-RSH-CAM": {"method": {"name": "DD-RSH-CAM supercell at one k-point, with the atoms relaxed from where r²SCAN left them after a search in PBEsol, and corrected for its size, with r²SCAN's changes of energy in a larger supercell of 168 atoms", "program": "Our DFT code, after the semilocal runs in VASP 6.6.1, with our own scripts for the search, the relaxations and the size correction", "known_error": "As it's run here, against 16 measured levels of s and p elements on a site (13 in Si or Ge), this method was 0.10 eV off on average, or 10% of the gap (42% at worst), and mostly too high, where guessing mid-gap is 31% off. That passed our mark. It gave no value for 2 more. The tests of the method as it's run here weren't blind: the calculation, and our rules for which values count, were refined after results on those cases had been seen, though nothing was fitted to them."}, "values": {"host_band_gap_eV": 7.46, "stable_charges": null, "transition_levels": [{"charges": "+1/0", "above_valence_band_eV": null, "below_conduction_band_eV": null}, {"charges": "0/-2", "above_valence_band_eV": 4.83, "below_conduction_band_eV": 2.63}]}, "second_code": {"method": "For a random sample, VASP repeated this study in DD-RSH-CAM with its own PAW files, from the same structures of r²SCAN's, which it relaxed. It shares the host's gap, the step from the supercell's k-point to the valence-band top, the permittivity and r²SCAN's changes in a larger supercell. It tried only the spins that r²SCAN had, and made no search for a lower state.", "levels_above_valence_band": {"(0/−2)": {"dft_eV": 4.83, "VASP_eV": 4.81, "difference_as_percent_of_the_gap": -0.3}}}}}, "formation_energy_from_the_elements_in_mid_gap": {"about": "The guest comes from its element at 0 K, and any atom that it replaces returns to its own, so no compound limits their chemical potentials. The Fermi level is in the middle of HSE06's gap, and each method has its own lowest charge there. The elements have r²SCAN's structures and magnetic orders in each method, but for weak moments and moves worth under 0.05 eV, and any change that r²SCAN found in a larger supercell is added in each. Unless it's noted otherwise, the r²SCAN and rev-vdW-DF2 values are VASP's, shifted by our DFT code's difference from it on single points in r²SCAN. The HSE06 value comes from the same code and supercells as its levels, with no dispersion forces. The rev-vdW-DF2 value comes from single points in VASP on r²SCAN's structures and spins, at each charge within 0.5 eV of the lowest in r²SCAN. HSE06's and rev-vdW-DF2's formation energies haven't been checked against measurements.", "r²SCAN": {"program": "VASP, shifted towards our DFT code", "charge": 0, "energy_eV": 4.09}, "HSE06": {"program": "our DFT code", "charge": 0, "energy_eV": 4.15, "by_charge_with_fermi_level_at_valence_band_top_eV": {"0": 4.15, "−2": 11.6}}, "rev-vdW-DF2": {"program": "VASP, shifted towards our DFT code", "charge": 0, "energy_eV": 3.97}, "agreement": {"on_the_sign": "they agree", "spread_eV": 0.18, "spread_as_percent_of_the_mean_size": 4}}, "explaining_quantities": {"about": "These are for the first supercell, and the charges that came out stable, except those whose energy is only an estimate. Each functional relaxes from the last one's structure, and stops once it's predicted to gain under 8 meV more (16 in r²SCAN, after its first step), so distances may be a few hundredths of an Å off its own minimum, or still the last one's. One k-point can split bonds that should be equal, by as much as 6% for a soft centre in a narrow gap, and so a splitting of that size doesn't show a real distortion. A guest's move off its site may be false too. Orbitals are Kohn–Sham ones at the supercell's one k-point, which misses the band edges, and count from that functional's own valence-band top with no correction for the cell's charge, so they aren't transition levels. The nearest atoms needn't all be bonded.", "host_band_edges_on_r²SCAN's_structure_with_the_mean_potentials_aligned": {"r²SCAN": {"valence_band_top_eV": 0.0, "conduction_band_bottom_eV": 4.94}, "HSE06": {"valence_band_top_eV": -0.61, "conduction_band_bottom_eV": 5.17}}, "host_static_permittivity_in_r²SCAN_principal_values": [5.0, 5.1, 8.9], "r²SCAN": {"moments_and_shares": "within VASP's atomic spheres", "nearest_atoms_of_the_replaced_atom_Å": {"N": [1.69, 1.72, 1.73, 1.73]}, "by_charge": {"+1": {"is_settled": false, "nearest_atoms_Å": {"N": [1.98, 1.99, 1.99, 2.07]}, "guest_off_its_site_Å": 0.16, "largest_move_of_a_host_atom_Å": 0.72, "percent_of_the_trapped_carrier_on_the_guest": 2}, "0": {"nearest_atoms_Å": {"N": [1.99, 1.99, 2.01, 2.02]}, "guest_off_its_site_Å": 0.27, "largest_move_of_a_host_atom_Å": 0.81, "the_cell's_moment_μB": 0, "highest_filled_orbital": {"eV": -0.05, "percent_on_the_guest": 0}, "lowest_empty_orbital": {"eV": 4.18, "percent_on_the_guest": 39}}, "-2": {"nearest_atoms_Å": {"N": [2.19, 2.23, 2.24, 2.93]}, "guest_off_its_site_Å": 0.81, "largest_move_of_a_host_atom_Å": 2.2, "the_cell's_moment_μB": 0, "highest_filled_orbital": {"eV": 1.42, "percent_on_the_guest": 41}, "lowest_empty_orbital": {"eV": 5.08, "percent_on_the_guest": 3}}}}, "HSE06": {"moments_and_shares": "Hirshfeld's and Voronoi's, in our DFT code", "nearest_atoms_of_the_replaced_atom_Å": {"N": [1.69, 1.72, 1.73, 1.73]}, "by_charge": {"0": {"nearest_atoms_Å": {"N": [1.97, 1.98, 2.0, 2.0]}, "guest_off_its_site_Å": 0.24, "largest_move_of_a_host_atom_Å": 0.75, "the_cell's_moment_μB": 0, "highest_filled_orbital": {"eV": -0.08, "percent_on_the_guest": 0}, "lowest_empty_orbital": {"eV": 5.28, "percent_on_the_guest": 27}}, "-2": {"nearest_atoms_Å": {"N": [2.17, 2.22, 2.22, 2.92]}, "guest_off_its_site_Å": 0.79, "largest_move_of_a_host_atom_Å": 2.19, "the_cell's_moment_μB": 0, "highest_filled_orbital": {"eV": 1.66, "percent_on_the_guest": 40}, "lowest_empty_orbital": {"eV": 5.95, "percent_on_the_guest": 2}}}}, "DD-RSH-CAM": {"moments_and_shares": "Hirshfeld's and Voronoi's, in our DFT code", "nearest_atoms_of_the_replaced_atom_Å": {"N": [1.69, 1.72, 1.73, 1.73]}, "by_charge": {"+1": {"is_settled": false, "nearest_atoms_Å": {"N": [1.95, 1.96, 1.97, 2.07]}, "guest_off_its_site_Å": 0.1, "largest_move_of_a_host_atom_Å": 0.63, "the_cell's_moment_μB": 1, "moment_on_the_guest_μB": 0.02, "highest_filled_orbital": {"eV": -0.08, "percent_on_the_guest": 0}, "lowest_empty_orbital": {"eV": 2.06, "percent_on_the_guest": 1}}, "0": {"is_settled": false, "nearest_atoms_Å": {"N": [1.96, 1.97, 1.99, 1.99]}, "guest_off_its_site_Å": 0.21, "largest_move_of_a_host_atom_Å": 0.69, "the_cell's_moment_μB": 0, "highest_filled_orbital": {"eV": -0.1, "percent_on_the_guest": 0}, "lowest_empty_orbital": {"eV": 7.05}}, "-2": {"is_settled": false, "nearest_atoms_Å": {"N": [2.16, 2.21, 2.21, 2.97]}, "guest_off_its_site_Å": 0.72, "largest_move_of_a_host_atom_Å": 2.22, "the_cell's_moment_μB": 0, "highest_filled_orbital": {"eV": 1.98, "percent_on_the_guest": 44}, "lowest_empty_orbital": {"eV": 7.59, "percent_on_the_guest": 5}}}}}, "structure": {"host": {"relaxed_in": "r²SCAN", "relaxed_by": "our DFT code", "cell": {"a": 5.467, "b": 13.926, "c": 4.85}, "sites": [["Si", "8b", 0.097, 0.2023, 0], ["C", "4a", 0, 0, 0.0491], ["N", "8b", 0.0282, 0.0856, 0.0553], ["N", "8b", 0.1257, 0.228, 0.6543]], "starting_structure": "a calculated one from the Materials Project"}, "defect_in_r²SCAN": {"supercell_vectors_Å": [[10.935, 0.0, 0.0], [5.467, -6.963, -7.274], [5.467, 6.963, -7.274]], "the_16_nearest_atoms_from_the_guest_by_charge_Å": {"+1, not settled": [["N", 0.23, 0.28, -1.95], ["N", 1.81, 0.27, 0.77], ["N", -1.22, 1.36, 0.79], ["N", -0.8, -1.8, 0.62], ["C", -0.56, -2.95, 0.33], ["Si", -0.94, 1.4, -2.52], ["Si", 1.82, 0.1, 2.47], ["Si", -1.02, 1.52, 2.48], ["Si", -2.71, 1.54, -0.05], ["Si", 1.82, 0.03, -2.55], ["N", 0.24, 0.49, 3.1], ["N", -2.43, 1.07, -1.7], ["Si", 2.87, 1.37, -0.04], ["N", 2.25, -1.58, -2.28], ["N", 2.99, 1.02, -1.73], ["N", -0.44, 2.97, -2.13]], "0": [["N", 0.27, 0.4, -1.93], ["N", -0.81, -1.67, 0.72], ["N", 1.82, 0.4, 0.75], ["N", -1.17, 1.46, 0.76], ["C", -0.56, -2.82, 0.4], ["Si", -0.91, 1.51, -2.52], ["Si", 1.85, 0.22, 2.44], ["Si", -0.98, 1.62, 2.44], ["Si", -2.66, 1.63, -0.06], ["Si", 1.85, 0.15, -2.55], ["N", 0.29, 0.61, 3.1], ["N", -2.41, 1.19, -1.72], ["Si", 2.89, 1.47, -0.05], ["N", 2.26, -1.47, -2.27], ["N", 3.02, 1.14, -1.74], ["N", -0.43, 3.09, -2.15]], "-2": [["N", 0.44, 1.16, -1.8], ["N", -1.01, 1.81, 0.82], ["N", 1.87, 0.91, 0.83], ["N", -0.25, -1.82, 2.28], ["C", -0.28, -2.59, 1.38], ["Si", 1.92, 0.76, -2.44], ["N", 2.25, -0.89, -2.14], ["Si", -2.47, 2.11, 0.06], ["Si", 1.97, 0.73, 2.49], ["Si", -0.79, 2.1, -2.4], ["Si", -0.81, 2.06, 2.46], ["N", -2.3, 1.73, -1.63], ["N", -0.3, -3.29, 0.32], ["N", 0.44, 1.13, 3.23], ["Si", 2.93, 1.97, 0.06], ["C", 2.43, -2.09, -2.17]]}}}, "notes": {"on all the methods": ["Charges from +2 to −2 were calculated, in a supercell of 84 atoms whose images lie 10.9 Å apart. There, at one mean-value k-point, away from Γ, VASP relaxed 65 defect structures with PBEsol, and then, with r²SCAN, the best at each charge that the defect held. A relaxation stops, often at its first step in the second functional, once it is predicted to gain under 4 meV more in the first or 8 meV in the second (16 after its first step), and that gain is counted. One that runs out of steps may have up to 50 meV left. The size correction (after Kumagai and Oba) uses a static permittivity of 5.0 to 8.9 by axis. Of the structures in PBEsol, 28 began from random distortions, at charges of 0, −1 and −2. Where PBEsol left other forms near the best there, the lowest few were relaxed in r²SCAN too. Last, five in PBEsol began from the best structure of a nearby charge. That stage found no clearly lower state that is counted. Since the first supercell's size can decide between close structures, two more of them, at a charge of −2, were relaxed in r²SCAN in a larger one too. No clearly lower state came of that.", "An electron that might trap itself beside it wasn't sought.", "Only the nearest neighbours are listed, so longer bonds may be left out.", "Every value leaves out spin–orbit coupling, which in r²SCAN hardly changes the host's gap.", "The host was relaxed with its symmetry kept. On a coarser k-mesh that both codes took, VASP's gap with the supercell's PAW files differs from our DFT code's in HSE06 by +0.001 eV (+0.0%), and in DD-RSH-CAM by +0.026 eV (+0.4%).", "DD-RSH-CAM's share of exact exchange comes from the electronic permittivity in r²SCAN, and wasn't made self-consistent. Fitted to the screening in the random-phase approximation on r²SCAN's bands, its inverse range is 1.31 Å⁻¹.", "The search can still miss a lower structure. In 91 settled defects of a random sample, twelve further random starting structures at each charge that they held lowered the least energy at some Fermi level by over 0.1 eV in 11, in r²SCAN's first supercell. The median of those falls was 0.4 eV (17% of the gap), and the largest 1.9 eV. Counting unstable charges too, 27 of 424 states fell by over 0.1 eV. This record's values include no such further random structures.", "To scale any error here, 0.1 eV is 1.7% of this crystal's gap in HSE06. The tests and other runs of ours that the methods' notes cite mostly used earlier builds of the programs."], "on r²SCAN": ["Aligned by the mean electrostatic potential, HSE06's valence-band top lies 0.61 eV below r²SCAN's, and its conduction-band bottom 0.23 eV above r²SCAN's, whose gap is 4.94 eV with the supercell's settings. Unless it is said below, a deep level stays put while those edges move, so its depth changes by that edge's shift.", "With r²SCAN, VASP also relaxed the states that are stable or nearly so in a larger supercell, of 168 atoms whose images lie 13.9 Å apart, and corrected them likewise. That changed their energies by +0.03 eV at +1 with the hole trapped, +0.03 eV at 0, +0.04 eV at −1 and +0.12 eV at −2. The results include those changes, while the structures and the relaxation that follows a capture are the first cell's. Any other charge takes the change of the nearest one that was repeated without a trapped carrier. Counting from the valence-band top, the first cell alone gave (+1/0) at 0.26 eV; (0/−2) at 3.60 eV. Not all of that is settled.", "The level (0/−2) takes more than one electron at once, but there the charge −1 lies 0.06 eV higher, so near that a negative U isn't shown.", "At a charge of 0, it has 4 N at 1.99 to 2.02 Å, where Si had 4 N at 1.69 to 1.73 Å, and lies 0.3 Å off the site, and one N atom has moved 0.8 Å away from the defect's site. At a charge of −2, it has 3 N at 2.19 to 2.24 Å, where Si had 4 N at 1.69 to 1.73 Å (of which 1 N is now 2.93 Å away), and lies 0.8 Å off the site, and one N atom has moved 2.2 Å away from the defect's site. At a charge of +1 the defect has the localised hole. 38% of its orbital is on one N, with 48% in all on three more N nearby. The first N's bond to C, of 1.20 Å, hardly changes, and its bond to Si, of 1.69 Å, lengthens by 0.05 Å.", "By these energies the crystal can't form from N₂ at 1000 K and 1 bar (−1.03 eV for N), so, of the growths that its competing phases allow, the one that needs the least of that gas is taken, whether or not it is the best. These energies put the crystal 82 meV per atom above its competing phases of other formulas, so it is taken as level with them, which narrows the chemical potentials' range or fixes them.", "At a charge of −2 the defect can capture a hole from the valence-band top, which frees 3.59 eV. The atoms then move, by 4.0 amu^½ Å in mass-weighted distance, and give 1.27 eV to phonons, so the emission peaks at 2.31 eV. Of that relaxation, 0.23 eV is the correction for the cell's size, mostly for the ions' polarisation beyond it. The motion and its forces are only those within the cell. By the forces that set off that motion, the phonons' mean energy is 59 meV, and so the Huang–Rhys factor is 22. That makes the band 0.64 eV wide at half its height in the cold, and 0.71 eV at 300 K. The two states' parabolas cross 1.1 eV up, which is the classical barrier to capture without light. Any error in HSE06's gap passes into these energies. This capture is at the level (−1/−2), 3.59 eV above the valence-band top and 2.19 eV below the conduction-band bottom. That isn't among the levels above, since the state at a charge of −1 misses being stable by 0.06 eV where it comes nearest. In that state, with one unpaired electron and 46% of the atoms' spin on one Sn, it has 4 N at 2.11 to 2.26 Å, where Si had 4 N at 1.69 to 1.73 Å, and lies 0.6 Å off the site, and one N atom has moved 1.5 Å away from the defect's site. Stiff modes rule the phonons' mean energy, so the Huang–Rhys factor is a lower bound. The hole is taken from its band's edge, though by this method it first traps itself in this crystal, by 0.30 eV, which would lower the zero-phonon line by as much. In our tests of an earlier version of this method in GaN, emission peaks were 0.15 to 0.9 eV too low, or 4 to 26% of its gap.", "A hole traps itself beside it by 0.26 eV, and in the perfect crystal by 0.30 eV, so the defect hardly binds it, and the energy and levels at a charge of +1 aren't counted.", "These numbers aren't settled, and are only for information. With the Fermi level at the valence-band top, the formation energy came out at 3.87 eV at a charge of +2 and 0.85 eV at +1. A localised carrier's energy is from an orbital of the distorted cell without it, and moves with its band edge from r²SCAN to HSE06. Counted from the valence-band top, the runs put the level (+1/0) at 0.26 eV.", "With the Fermi level less than 1.57 eV below the conduction-band bottom its energy is below zero, so it would form until it had pushed the Fermi level back. No growth is in equilibrium with so unstable a crystal. ", "The supercell's shape and volume were held, and the strain around this Sn reaches its images, so the formation energies may be too high or too low.", "In GaN, two holes that spread as far over their neighbours as this one still came out about 0.2 eV too deep, or 6% of its gap, in the larger supercell. HSE06 often makes so wide a gap too narrow, by a few tenths of an eV or, in the widest, by over 2 eV, so levels may lie further from one edge or both than is given, and one just inside the true gap may be missed. The edges' error also passes into the formation energies of charged states, and of those with a shallow or localised carrier.", "The chemical potentials rest on energies at 0 K in r²SCAN, by our DFT code, of the elements, the host and any competing phases, each relaxed within its symmetry and searched for lower magnetic states in small cells. Those phases were picked from lists of known and predicted crystals by earlier calculations and learned potentials' estimates, so one may have been missed. Unmeasured cells that seem to be only the host with a little of the guest weren't counted."], "on HSE06": ["Our DFT code then relaxed the perfect cell and seven of the defect's structures in HSE06, on the same lattice. The perfect cell's atoms moved by up to 0.01 Å, which gained 0.07 eV, and the defect's structures were given the same moves beforehand. The valence-band top and the gap of 5.78 eV are HSE06's by our DFT code for the crystal's own cell, whose atoms were relaxed likewise, but on a k-mesh and with its symmetry kept. That widened the gap by 0.01 eV.", "The study in r²SCAN has these doubts. A hole traps itself beside it by 0.26 eV, and in the perfect crystal by 0.30 eV, so the defect hardly binds it, and the energy and levels at a charge of +1 aren't counted. The hybrid started only from its structures and what those became in the other hybrid, so a level beside a charge of +1 isn't settled here either.", "At each structure's end our DFT code searched for a lower electronic state, with the net spin free. The atoms were held in that search, so it can miss a state that is lower only once they have moved. For the states that count it found none more than 0.03 eV lower.", "At a charge of +1 the defect was also relaxed from the structure and spin that it has in DD-RSH-CAM, which gave no clearly lower state that it holds tightly.", "With r²SCAN, VASP also relaxed the states that are stable or nearly so in a larger supercell, of 168 atoms whose images lie 13.9 Å apart, and corrected them likewise. That changed their energies by +0.03 eV at +1, +0.03 eV at 0, +0.04 eV at −1 and +0.12 eV at −2. HSE06 wasn't run in that cell, and its energies at those charges are given the same changes. Any other charge takes the change of the nearest one that was repeated without a trapped carrier. Where its own hole is spread and not trapped, that state takes the change of the one without it.", "As the Fermi level rises through the gap, the defect's charge goes from 0 to −2. (0/−2) lies 3.73 eV above the valence-band top and 2.06 eV below the conduction-band bottom. It takes more than one electron at once (negative U), and there the charge −1 lies 0.14 eV higher. No positive state was found to be stable in the gap.", "Counting from the valence-band top, the study from r²SCAN's energies, in HSE06's gap of 5.77 eV on r²SCAN's structure, has (+1/0) at 0.26 eV; (0/−2) at 3.65 eV. That study's energy at a charge of +1 isn't plain r²SCAN's, whose self-interaction tends to spread a carrier. The trapped hole's energy is taken from its orbital, as calculated in the same structure without that carrier. Not all of that study's levels are settled.", "At a charge of 0, it has 4 N at 1.97 to 2.00 Å, where Si had 4 N at 1.69 to 1.73 Å, and one N atom has moved 0.7 Å away from the defect's site. At a charge of −2, it has 3 N at 2.17 to 2.22 Å, where Si had 4 N at 1.69 to 1.73 Å (of which 1 N is now 2.92 Å away), and lies 0.8 Å off the site, and one N atom has moved 2.2 Å away from the defect's site.", "The defect's own relaxation in HSE06 gained 0.07 eV at +2, 0.05 eV at +1, 0.03 eV at 0, 0.03 eV at −1 and 0.02 eV at −2.", "The following capture's numbers are only for information, and aren't settled, since one of its two states isn't counted as stable. At a charge of −2 the defect can capture a hole from the valence-band top, which frees 3.59 eV. The atoms then move, by 4.0 amu^½ Å in mass-weighted distance, and give 1.37 eV to phonons, so the emission peaks at 2.21 eV. Of that relaxation, 0.24 eV is the correction for the cell's size, mostly for the ions' polarisation beyond it. The motion and its forces are only those within the cell. By the forces that set off that motion, the phonons' mean energy is 61 meV, and so the Huang–Rhys factor is 23. That makes the band 0.68 eV wide at half its height in the cold, and 0.75 eV at 300 K. The two states' parabolas cross 0.89 eV up, which is the classical barrier to capture without light. Any error in HSE06's gap passes into these energies. This capture is at the level (−1/−2), 3.59 eV above the valence-band top and 2.20 eV below the conduction-band bottom. That isn't among the levels above, since the state at a charge of −1 misses being stable by 0.14 eV where it comes nearest. In that state, with one unpaired electron and 46% of the atoms' spin on one Sn, it has 4 N at 2.09 to 2.22 Å, where Si had 4 N at 1.69 to 1.73 Å, and lies 0.6 Å off the site, and one N atom has moved 1.4 Å away from the defect's site.", "HSE06 often makes so wide a gap too narrow, by a few tenths of an eV or, in the widest, by over 2 eV, so levels may lie further from one edge or both than is given, and one just inside the true gap may be missed."], "on DD-RSH-CAM": ["Our DFT code then relaxed the perfect cell and six of the defect's structures in DD-RSH-CAM, on the same lattice. The perfect cell's atoms moved by up to 0.05 Å, which gained 0.36 eV, and the defect's structures were given the same moves beforehand. The valence-band top and the gap of 7.46 eV are DD-RSH-CAM's by our DFT code for the crystal's own cell, whose atoms were relaxed likewise, but on a k-mesh and with its symmetry kept. That widened the gap by 0.04 eV. DD-RSH-CAM's share of exact exchange falls from 100% at short range to 30% at long range, which is the inverse of the crystal's electronic permittivity, and is half way between at 0.4 Å.", "The study in r²SCAN has these doubts. A hole traps itself beside it by 0.26 eV, and in the perfect crystal by 0.30 eV, so the defect hardly binds it, and the energy and levels at a charge of +1 aren't counted. The hybrid started only from its structures, so a level beside a charge of +1 isn't settled here either.", "At each structure's end our DFT code searched for a lower electronic state, with the net spin free. The atoms were held in that search, so it can miss a state that is lower only once they have moved. For the states that count it found none more than 0.03 eV lower.", "With r²SCAN, VASP also relaxed the states that are stable or nearly so in a larger supercell, of 168 atoms whose images lie 13.9 Å apart, and corrected them likewise. That changed their energies by +0.03 eV at +1, +0.03 eV at 0, +0.04 eV at −1 and +0.12 eV at −2. DD-RSH-CAM wasn't run in that cell, and its energies at those charges are given the same changes. Any other charge takes the change of the nearest one that was repeated without a trapped carrier. Where its own hole is spread and not trapped, that state takes the change of the one without it.", "As the Fermi level rises through the gap, the defect's charge seems to go from +1 to 0, then −2. (+1/0) isn't settled, and came out 0.51 eV above the valence-band top and 6.95 eV below the conduction-band bottom. (0/−2) lies 4.83 eV above the valence-band top and 2.63 eV below the conduction-band bottom. It takes more than one electron at once (negative U), and there the charge −1 lies 0.15 eV higher.", "Counting from the valence-band top, the study from r²SCAN's energies, in HSE06's gap of 5.8 eV, has (+1/0) at 0.26 eV; (0/−2) at 3.65 eV. That puts (+1/0) 5.51 eV and (0/−2) 2.12 eV below HSE06's conduction-band bottom. That study's energy at a charge of +1 isn't plain r²SCAN's, whose self-interaction tends to spread a carrier. The trapped hole's energy is taken from its orbital, as calculated in the same structure without that carrier. Not all of that study's levels are settled.", "At a charge of 0, it has 4 N at 1.96 to 1.99 Å, where Si had 4 N at 1.69 to 1.73 Å. At a charge of +1, with one unpaired electron and 80% of the atoms' spin on two N, it has 4 N at 1.95 to 2.07 Å, where Si had 4 N at 1.69 to 1.73 Å. At a charge of −2, it has 3 N at 2.16 to 2.21 Å, where Si had 4 N at 1.69 to 1.73 Å (of which 1 N is now 2.97 Å away), and lies 0.7 Å off the site, and one N atom has moved 2.2 Å away from the defect's site.", "The defect's own relaxation in DD-RSH-CAM gained 0.34 eV at +2, 0.14 eV at +1, 0.13 eV at 0, 0.09 eV at −1 and 0.10 eV at −2.", "The following capture's numbers are only for information, and aren't settled, since one of its two states isn't counted as stable. At a charge of −2 the defect can capture a hole from the valence-band top, which frees 4.68 eV. The atoms then move, by 4.2 amu^½ Å in mass-weighted distance, and give 1.55 eV to phonons, so the emission peaks at 3.13 eV. Of that relaxation, 0.23 eV is the correction for the cell's size, mostly for the ions' polarisation beyond it. The motion and its forces are only those within the cell. By the forces that set off that motion, the phonons' mean energy is 63 meV, and so the Huang–Rhys factor is 25. That makes the band 0.73 eV wide at half its height in the cold, and 0.80 eV at 300 K. The two states' parabolas cross 1.6 eV up, which is the classical barrier to capture without light. Any error in DD-RSH-CAM's gap passes into these energies. This capture is at the level (−1/−2), 4.68 eV above the valence-band top and 2.78 eV below the conduction-band bottom. That isn't among the levels above, since the state at a charge of −1 misses being stable by 0.15 eV where it comes nearest. In that state, with one unpaired electron and 47% of the atoms' spin on one Sn, it has 4 N at 2.08 to 2.20 Å, where Si had 4 N at 1.69 to 1.73 Å, and lies 0.5 Å off the site, and one N atom has moved 1.4 Å away from the defect's site.", "The search can miss holes that are trapped on separate anions, and the hybrid was given a further start for them only where its notes say so, on one choice of atoms. So a state with several holes may lie lower than any here, by some tenths of an eV or more, which would move or add levels on the valence band's side."]}, "run_times": ["HSE06 single point, with a search for lower states, in our DFT code, 2 runs (84 atoms): 262 to 495 s each on 8 vCPUs (AMD EPYC, Intel Xeon).", "HSE06 relaxation, with a search for lower states, in our DFT code, 8 runs (84 atoms): 236 to 3,330 s each on 8 vCPUs (AMD EPYC, Intel Xeon).", "HSE06 band edges of the host in our DFT code (14 atoms): 15 s on 16 vCPUs (AMD EPYC).", "HSE06 relaxation of the host's own cell in our DFT code (14 atoms): 46 s on 8 vCPUs (Intel Xeon).", "HSE06 band edges of the host in our DFT code (14 atoms): 40 s on 8 vCPUs (AMD EPYC).", "DD-RSH-CAM single point, with a search for lower states, in our DFT code, 2 runs (84 atoms): 283 to 1,265 s each on 8 vCPUs (AMD EPYC, Intel Xeon).", "DD-RSH-CAM relaxation, with a search for lower states, in our DFT code, 7 runs (84 atoms): 471 to 2,847 s each on 8 vCPUs (AMD EPYC, Intel Xeon).", "DD-RSH-CAM band edges of the host in our DFT code (14 atoms): 22 s on 16 vCPUs (AMD EPYC).", "DD-RSH-CAM relaxation of the host's own cell in our DFT code (14 atoms): 86 s on 8 vCPUs (AMD EPYC).", "DD-RSH-CAM band edges of the host in our DFT code (14 atoms): 120 s on 8 vCPUs (Intel Xeon).", "HSE06 single point of a reference in our DFT code, 2 runs (2 atoms): 13 to 26 s each on 8 vCPUs (AMD EPYC).", "r²SCAN single point, with a search for lower states, in our DFT code, 4 runs (84 atoms): 35 to 80 s each on 8 vCPUs (AMD EPYC, Intel Xeon).", "r²SCAN single point of a reference in our DFT code, 2 runs (2 atoms): 3 to 5 s each on 8 vCPUs (AMD EPYC).", "G₀W₀ of the host in our DFT code (14 atoms): 20 s on 16 vCPUs (Intel Xeon).", "G₀W₀ of a doped supercell in our DFT code, 2 runs (84 atoms): 135 to 230 s each on 16 vCPUs (Intel Xeon)."]}